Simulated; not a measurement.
{"formula": "Ca3SnO", "space_group": "Pm-3m", "property": "point defect", "of": {"defect": "O vacancy"}, "method": {"name": "HSE06 supercell at one k-point, with the atoms held where r²SCAN left them after a search in PBEsol, and corrected for its size", "program": "VASP 6.6.1, with our DFT code for the band gap and the permittivities, and pydefect 0.10.1 for the correction", "known_error": "Seven anion vacancies' levels were 0.5 eV from measured ones on average."}, "notes": ["The values leave out spin–orbit coupling.", "The remaining notes are on the crystal's structure and ground state.", "With spin–orbit coupling a gap in r²SCAN is usually too narrow, so it needn't be nearer the real one than the gap without."], "caution": "Some of these results are doubtful; see the notes after them.", "values": {"host_band_gap_eV": 0.37, "stable_charges": [0], "further_charges_may_be_stable": true, "transition_levels": []}, "structure": {"cell": {"a": 4.817}, "sites": [["Ca", "3c", 0, 0.5, 0.5], ["Sn", "1a", 0, 0, 0], ["O", "1b", 0.5, 0.5, 0.5]], "relaxed_in": "r²SCAN", "starting_structure": "a measured one from the Crystallography Open Database"}, "ground_state": {"method": "r²SCAN", "program": "our DFT code", "energy_above_hull_meV_per_atom": 0, "magnetic_order": "none"}, "notes_on_the_results": {"notes": ["Charges from +2 to 0 were calculated, in a supercell of 50 atoms whose images lie 10.8 Å apart. There, at one mean-value k-point, away from Γ, VASP relaxed five defect structures with PBEsol, and then, with r²SCAN, the best at each charge that the defect held. A relaxation stops, often at its first step in the second functional, once it is predicted to gain under 4 meV more in the first or 8 meV in the second, and that gain is counted. One that runs out of steps may have up to 50 meV left. The size correction (after Kumagai and Oba) uses a static permittivity of 26, from our DFT code's perturbation theory with r²SCAN. That functional gives this crystal a direct gap of only 0.14 eV, so the permittivity is a rough one, from a coarse k-mesh that avoids the points of high symmetry.", "VASP then ran HSE06 on two of the defect's structures and on the perfect cell, with the atoms held. Those are the states that were stable in r²SCAN or might become so, and the hybrid hasn't tested any other charge. The valence-band top is the perfect cell's highest level, moved by r²SCAN's step from its k-point to the true top, and the gap of 0.4 eV is HSE06's by our DFT code.", "The defect is neutral at every Fermi level, with no level found in the gap. No positive state was found to be stable in the gap (though the crossing (+1/0) lies only 0.04 eV inside the valence band). No negative state was found to be stable in the gap.", "Counting from the valence-band top, the study from r²SCAN's energies, in the same gap, has no level in the gap.", "At a charge of 0, its 6 nearest Ca (at first 2.41 Å away) move about 0.1 Å outwards.", "No run was made at a negative charge, since the search stops where PBEsol shows no level of the defect's own for more electrons, so such a state isn't ruled out.", "The remaining notes are on the crystal's structure and ground state.", "In r²SCAN, a gap as narrow as this crystal's is often half the real one, or less."]}, "run_times": {"this_property": ["Our DFT code, HSE06 single point (5 atoms, 128 k-points): 9 s on 16 vCPUs (AMD EPYC).", "Our DFT code, HSE06 single point with band energies, 4 runs (5 atoms, 128 k-points, bands at 2 k-points): 16 to 19 s each on 16 vCPUs (AMD EPYC), summing to 69 s.", "Our DFT code, r²SCAN single point with band energies (5 atoms, 256 k-points, bands at 4 k-points): 5 s on 4 vCPUs (AMD EPYC).", "Our DFT code, r²SCAN DFPT permittivity and Born charges with their ground state (5 atoms, 5×5×5 k-mesh): 31 s on 4 vCPUs (AMD EPYC).", "Our DFT code, r²SCAN DFPT Γ-point phonons with their ground state (5 atoms, 5×5×5 k-mesh): 1.7 min on 4 vCPUs (AMD EPYC).", "pydefect, finite-size charge corrections, 6 runs: 2 to 3 s each on 4 vCPUs (AMD EPYC), summing to 13 s.", "Its runs, timed or not, include those on the perfect crystal, and the semilocal search for the defect's structures."]}}